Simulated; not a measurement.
{"formula": "GeSeS", "space_group": "P2_1/c", "property": "point defect", "of": {"defect": "Al on Ge's site"}, "method": {"name": "DD-RSH-CAM supercell at one k-point, with the atoms held where r²SCAN+rVV10 left them after a search in PBEsol, and corrected for its size", "program": "VASP 6.6.1, with our DFT code for the band gap and the permittivities, and pydefect 0.10.1 for the correction", "known_error": "Four deep acceptors' levels were 0.4 to 1.2 eV deeper than measured."}, "notes": ["Charges from +1 to −1 were calculated, in a supercell of 48 atoms whose images lie 11.5 Å apart. There, at one mean-value k-point, away from Γ, VASP relaxed eleven defect structures with PBEsol, and then, with r²SCAN+rVV10, the best at each charge that the defect held. A relaxation stops, often at its first step in the second functional, once it is predicted to gain under 4 meV more in the first or 8 meV in the second, and that gain is counted. One that runs out of steps may have up to 50 meV left. The size correction (after Kumagai and Oba) uses a static permittivity of 5.7 to 8.2 by axis.", "Only the nearest neighbours are listed, so longer bonds may be left out.", "The remaining notes are on the crystal's structure and ground state.", "The gap in r²SCAN+rVV10 is typically 20 to 30% too narrow, by our tests."], "structure": {"cell": {"a": 6.207, "b": 8.434, "c": 5.989, "beta": 99.86}, "sites": [["Ge", "4e", 0.1269, 0.1388, 0.1275], ["Se", "4e", 0.2529, 0.6076, 0.5073], ["S", "4e", 0.2533, 0.1385, 0.4985]], "relaxed_in": "r²SCAN+rVV10", "starting_structure": "a calculated one, made by putting other elements into a structure from the Materials Project or the Crystallography Open Database and relaxing it with the learned potential PET-OMat"}, "values": {"host_band_gap_eV": 3.2, "stable_charges": [0, -1], "further_charges_may_be_stable": true, "transition_levels": [{"charges": "0/-1", "above_valence_band_eV": 0.81, "below_conduction_band_eV": 2.38}]}, "ground_state": {"method": "r²SCAN+rVV10", "program": "our DFT code", "energy_above_hull_meV_per_atom": 7, "magnetic_order": "none"}, "notes_on_the_results": {"notes": ["VASP then ran DD-RSH-CAM on three of the defect's structures and on the perfect cell, with the atoms held. Those are the states that were stable in r²SCAN or might become so, and the hybrid hasn't tested any other charge. The valence-band top is the perfect cell's highest level, moved by r²SCAN's step from its k-point to the true top, and the gap of 3.2 eV is DD-RSH-CAM's by our DFT code. DD-RSH-CAM's share of exact exchange falls from 100% at short range to 18% at long range, which is the inverse of the crystal's electronic permittivity, and is half way between at 0.4 Å.", "As the Fermi level rises through the gap, the defect's charge goes from 0 to −1. (0/−1) lies 0.81 eV above the valence-band top and 2.38 eV below the conduction-band bottom. No positive state was found to be stable in the gap (but no starting structure put a second hole into the first one's distortion).", "Counting from the valence-band top, the study from r²SCAN+rVV10's energies, in HSE06's gap of 2.6 eV, has (0/−1) at 0.77 eV. That puts (0/−1) 1.84 eV below HSE06's conduction-band bottom. That study's energy at a charge of 0 isn't plain r²SCAN's, whose self-interaction tends to spread a carrier. The trapped hole's energy is taken from its orbital, as calculated in the same structure without that carrier.", "At a charge of −1, it has 2 S at 2.24 Å and 2 Se at 2.40 Å, where Ge had 2 S at 2.23 Å and 2 Se at 2.37 Å. At a charge of 0, with one unpaired electron and 65% of the atoms' spin on one Se, it has 2 S at 2.23 Å and 2 Se at 2.39 to 2.49 Å, where Ge had 2 S at 2.23 Å and 2 Se at 2.37 Å.", "With self-interaction taken out, the study in r²SCAN traps a hole 0.77 eV from the valence-band top, at a charge of 0. Methods can differ by half an eV or more on such a carrier, even on one structure."]}, "run_times": {"this_property": ["Our DFT code, r²SCAN DFPT permittivity and Born charges with their ground state (12 atoms, 60 k-points, further k-points of its own for the field's response): 31 s on 16 vCPUs (AMD EPYC).", "Our DFT code, RPA@r²SCAN dielectric matrix at one q-point with its ground state (12 atoms, 2 k-points, 1,289 empty bands, 150 eV screening cutoff): 28 s on 16 vCPUs (AMD EPYC).", "Our DFT code, DD-RSH-CAM single point (12 atoms, 45 k-points): 2.5 min on 16 vCPUs (AMD EPYC).", "Our DFT code, DD-RSH-CAM's screened stand-in single point with band energies (12 atoms, 45 k-points, bands at 6 k-points): 4.2 min on 16 vCPUs (AMD EPYC).", "Our DFT code, r²SCAN single point, 2 runs (12 atoms): 9 s (36 k-points) and 17 s (126 k-points) on 4 vCPUs (AMD EPYC).", "Our DFT code, r²SCAN single point with band energies, 2 runs (12 atoms, 36 k-points): 8 s (bands at 56 k-points) and 12 s (bands at 95 k-points) on 16 vCPUs (AMD EPYC).", "Our DFT code, r²SCAN single point with band energies, 3 runs (12 atoms): from 13 s (36 k-points, bands at 30 k-points) to 17 s (60 k-points, bands at 4 k-points) on 4 vCPUs (AMD EPYC), summing to 46 s.", "Our DFT code, HSE06 single point with band energies (12 atoms, 45 k-points, bands at 6 k-points): 2.6 min on 16 vCPUs (AMD EPYC).", "Our DFT code, r²SCAN DFPT Γ-point phonons, permittivity and Born charges with their ground state (12 atoms, 60 k-points, further k-points of its own for the field's response): 53 s on 16 vCPUs (AMD EPYC).", "pydefect, finite-size charge corrections, 20 runs: 2 to 3 s each on 4 vCPUs (AMD EPYC), summing to 48 s.", "Its runs, timed or not, include those on the perfect crystal, and the semilocal search for the defect's structures."]}}